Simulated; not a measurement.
{"formula": "AgPdO(PO4)", "space_group": "P-1", "property": "orbital make-up of the electronic states", "method": {"name": "r²SCAN, with Löwdin's projections of the states", "program": "our DFT code", "known_error": "In our tests on 61 crystals, our DFT code and VASP agreed within 0.05 eV on a centre and 1 point on a share nine times in ten, but another choice of orbitals often changes a share by 10 to 60% of itself, and typically moves a centre by 0.1 eV, or by 0.3 for an early metal's d and 0.7 for a metal's p."}, "notes": ["Our DFT code projects the states on free atoms' orbitals, made orthogonal by Löwdin's method, and our own script averages over energy, so counts and shares are approximate.", "A shell's centre is the mean energy of the middle 80% of its filled states, over all its element's atoms, and its marks are the means around their 10% and 90% points. Its count includes its share of the bonds, so a formally empty shell has one too.", "What a shell has below the lowest energy that is counted, as in the 2s bands of N, O and F, is left out, so its count can be short.", "Energies are from the valence-band top, and states are counted down to −12 eV. A shell may have gaps between its marks, so its centre is a mean and needn't be a level. Weight in a distant band can pull a mark far out, and the centre too.", "The shares of the highest filled and the lowest empty state are means over any states that are degenerate with them. Those within 0.3 eV can differ, since a flatter band nearby can outweigh that state.", "The rest of the states lies in shells that aren't named, such as most elements' outer s, or in no orbital, as between the atoms. Most metals' empty p shells aren't projected on, so their neighbours' counts and shares take in part of that weight.", "The remaining notes are on the crystal's structure and ground state.", "r²SCAN can choose the wrong magnetic order, or give one to a crystal that really has none."], "caution": "The crystal's structure or ground state is in some doubt; see the notes after the results.", "values": {"filled_shells": {"Ag 4d": {"electrons_per_atom": 9.8, "centre_eV": -1.76, "lower_mark_eV": -3.9, "upper_mark_eV": -0.6}, "Pd 4d": {"electrons_per_atom": 8.0, "centre_eV": -4.01, "lower_mark_eV": -7.2, "upper_mark_eV": -1.3}, "P 3p": {"electrons_per_atom": 1.1, "centre_eV": -6.34, "lower_mark_eV": -7.8, "upper_mark_eV": -2.9}, "O 2p": {"electrons_per_atom": 4.9, "centre_eV": -4.16, "lower_mark_eV": -7.6, "upper_mark_eV": -1.2}}, "shares_within_0.3_eV_of_the_valence_band_top_percent": {"Ag 4d": 46, "O 2p": 41, "Pd 4d": 8, "the rest": 5}, "shares_within_0.3_eV_of_the_conduction_band_bottom_percent": {"O 2p": 54, "Pd 4d": 26, "Ag 4d": 15, "P 3p": 1, "the rest": 4}, "shares_of_the_highest_filled_state_percent": {"Ag 4d": 48, "O 2p": 43, "Pd 4d": 4, "the rest": 5}, "shares_of_the_lowest_empty_state_percent": {"O 2p": 54, "Pd 4d": 28, "Ag 4d": 13, "the rest": 4}}, "structure": {"cell": {"a": 5.337, "b": 5.7, "c": 7.068, "alpha": 105.01, "beta": 105.74, "gamma": 103.17}, "sites": [["Ag", "2i", 0.3351, 0.6615, 0.2672], ["Pd", "1a", 0, 0, 0], ["Pd", "1b", 0, 0, 0.5], ["P", "2i", 0.3239, 0.6989, 0.7619], ["O", "2i", 0.1035, 0.6916, 0.871], ["O", "2i", 0.1202, 0.9361, 0.2655], ["O", "2i", 0.2633, 0.4266, 0.6145], ["O", "2i", 0.3219, 0.8918, 0.6453], ["O", "2i", 0.3878, 0.2295, 0.0675]], "relaxed_in": "r²SCAN", "starting_structure": "a calculated one from the Alexandria database"}, "ground_state": {"method": "r²SCAN", "program": "our DFT code", "energy_above_hull_meV_per_atom": 44, "magnetic_order": "antiferromagnetic"}, "notes_on_the_results": {"notes": ["The remaining notes are on the crystal's structure and ground state.", "The crystal's relaxation began in space group C2/c with 16 atoms in the primitive cell, and didn't keep that symmetry.", "Without a U, the gap in r²SCAN of a compound with moments on an open d shell can be several times too narrow."]}, "run_times": {"this_property": ["Our DFT code, r²SCAN single point with density of states (32 atoms, 90 k-points, 528-point k-mesh for the density of states, spin-polarised): 7.1 min on 16 vCPUs (AMD EPYC)."]}}